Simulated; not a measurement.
{"formula": "ZnSO4", "space_group": "F-43m", "property": "phonon spectrum", "method": {"name": "harmonic phonons by finite displacements in r²SCAN", "program": "Our DFT code for the forces and phonopy 4.13 for the interpolation, with our own scripts for the force constants and sums", "known_error": "In our tests of r²SCAN, 11 of 136 crystals with a measured structure had an imaginary mode, and in 7 crystals whose lowest mode was at 20i to 73i cm⁻¹, VASP's lay within 9 cm⁻¹ of it."}, "notes": ["The force constants are from frozen waves at 8 distinct wavevectors, on a superlattice that is at least 22 Å across.", "The LO–TO splitting is from Born charges and ε∞ found by perturbation theory in our DFT code with r²SCAN.", "The optical frequencies at Γ are without the shift of the longitudinal modes.", "The zone's boundary is listed only where a wave doubles the cell.", "The dispersion's lines are in the reciprocal axes of the conventional cell, and run from Γ up to the wave that doubles the primitive cell. A point with * is interpolated, which is least sure for the lowest branches, and can make a real mode imaginary. At ζ = 0 the longitudinal modes have their shift for that direction.", "A negative frequency is an imaginary one.", "The remaining notes are on the crystal's structure and ground state.", "A real form can lie above another if it is made at high pressure or temperature. DFT can also misrank two forms, as r²SCAN puts rutile above anatase, and hcp Co above bcc.", "The gap in r²SCAN is typically 20 to 30% too narrow, by our tests."], "caution": "Some of these results are doubtful; see the notes after them.", "structure": {"cell": {"a": 7.789}, "sites": [["Zn", "4a", 0, 0, 0], ["S", "4c", 0.25, 0.25, 0.25], ["O", "16e", 0.1414, 0.1414, 0.1414]], "relaxed_in": "r²SCAN", "starting_structure": "a calculated one from the Materials Project"}, "values": {"has_imaginary_modes": true, "most_imaginary_frequency_cm-1": -124, "most_imaginary_at": "Γ", "highest_frequency_cm-1": 1288, "optical_frequencies_at_gamma_cm-1": [-124, -124, -124, 231, 231, 231, 392, 392, 609, 609, 609, 1136, 1173, 1173, 1173], "highest_longitudinal_frequency_at_gamma_cm-1": 1280, "frequencies_at_zone_boundary_cm-1": {"L": [-124, -92, -92, 41, 41, 180, 240, 240, 251, 392, 392, 608, 608, 616, 1129, 1174, 1174, 1283], "X": [-102, -102, -85, 68, 68, 207, 225, 250, 250, 387, 399, 610, 610, 612, 1128, 1176, 1176, 1288]}, "dispersion_cm-1": {"(ζ, 0, 0)": {"ζ = 0": [-124, -124, -124, 0, 0, 0, 231, 231, 288, 392, 392, 609, 609, 612, 1136, 1173, 1173, 1280], "ζ = 1/4*": [-120, -120, -119, 27, 27, 65, 234, 234, 283, 391, 393, 608, 608, 612, 1134, 1173, 1173, 1281], "ζ = 1/2": [-113, -113, -106, 49, 49, 124, 240, 240, 271, 390, 395, 609, 609, 613, 1131, 1175, 1175, 1284], "ζ = 3/4*": [-105, -105, -92, 63, 63, 173, 247, 247, 249, 388, 397, 610, 610, 612, 1129, 1176, 1176, 1288], "ζ = 1": [-102, -102, -85, 68, 68, 207, 225, 250, 250, 387, 399, 610, 610, 612, 1128, 1176, 1176, 1288]}, "(ζ, ζ, 0)": {"ζ = 0": [-124, -124, -124, 0, 0, 0, 231, 231, 288, 392, 392, 609, 609, 612, 1136, 1173, 1173, 1280], "ζ = 1/4*": [-121, -117, -111, 23, 44, 92, 233, 237, 278, 392, 392, 608, 609, 614, 1133, 1173, 1175, 1280], "ζ = 1/2": [-115, -101, -85, 42, 78, 157, 239, 246, 255, 392, 392, 608, 609, 616, 1129, 1174, 1179, 1283], "ζ = 3/4*": [-107, -89, -86, 60, 83, 194, 226, 247, 254, 389, 396, 608, 609, 614, 1128, 1176, 1180, 1285], "ζ = 1": [-102, -102, -85, 68, 68, 207, 225, 250, 250, 387, 399, 610, 610, 612, 1128, 1176, 1176, 1288]}, "(ζ, ζ, ζ)": {"ζ = 0": [-124, -124, -124, 0, 0, 0, 231, 231, 288, 392, 392, 609, 609, 612, 1136, 1173, 1173, 1280], "ζ = 1/8*": [-124, -119, -119, 18, 18, 62, 232, 232, 284, 392, 392, 609, 609, 613, 1135, 1173, 1173, 1280], "ζ = 1/4": [-123, -109, -109, 31, 31, 118, 235, 235, 274, 392, 392, 609, 609, 614, 1132, 1173, 1173, 1282], "ζ = 3/8*": [-123, -98, -98, 39, 39, 161, 238, 238, 260, 392, 392, 609, 609, 615, 1130, 1173, 1173, 1283], "ζ = 1/2": [-124, -92, -92, 41, 41, 180, 240, 240, 251, 392, 392, 608, 608, 616, 1129, 1174, 1174, 1283]}}, "density_of_states": {"bin_width_cm-1": 100, "percent_of_modes": [11, 5, 17, 11, 0, 0, 17, 0, 0, 0, 0, 17, 6], "percent_imaginary": 16.7}, "mean_frequency_cm-1": null, "zero_point_energy_meV_per_atom": null, "vibrational_entropy_J_per_K_mol_atoms": null, "isochoric_heat_capacity_J_per_K_mol_atoms": null}, "ground_state": {"method": "r²SCAN", "program": "our DFT code", "energy_above_hull_meV_per_atom": 97, "magnetic_order": "none"}, "notes_on_the_results": {"notes": ["There are imaginary modes at 8 of the 8 wavevectors that were calculated. The lowest calculated mode is 124i cm⁻¹ at Γ. It has 100% of its kinetic energy on O. O moves furthest. So the crystal would distort at 0 K, unless zero-point motion prevents it. Heat can make such a structure stable, which harmonic phonons can't show.", "The sums over the modes don't count as values, since they need every mode to be real. With every imaginary mode, which is 16.7% of all, taken as a real one of the same size, the sums over the zone give a mean frequency of 483 cm⁻¹, a zero-point energy of 89.9 meV per atom, and at 298 K an entropy of 21.5 and a heat capacity of 16.6 J/(K·mol of atoms). The lowest gap in the spectrum runs from 207 to 220 cm⁻¹.", "The remaining notes are on the crystal's structure and ground state.", "The crystal lies 97 meV per atom above another structure of this formula, one built by analogy with a form of MgSO₄, in space group Cmcm.", "Another structure of this formula, a measured one (COD 9009831) in space group Pnma, lies 94 meV per atom below the crystal."]}, "run_times": {"this_property": ["Our DFT code, r²SCAN single point, 41 runs: from 6 s (6 atoms, 4×4×4 k-mesh) to 19 s (24 atoms, 16 k-points) on 4 vCPUs (AMD EPYC), summing to 10 min.", "Our DFT code, r²SCAN DFPT permittivity and Born charges with their ground state (6 atoms, 4×4×4 k-mesh, further k-points of its own for the field's response): 6 s on 4 vCPUs (AMD EPYC 9R45).", "phonopy, phonon spectrum and thermal properties from given force constants (6 atoms): 2 s on 4 vCPUs (AMD EPYC).", "phonopy, phonon density of states from given force constants (6 atoms): 2 s on 4 vCPUs (AMD EPYC).", "phonopy, phonon dispersion from given force constants (6 atoms): 2 s on 4 vCPUs (AMD EPYC).", "Together these used 43 vCPU-minutes."]}}